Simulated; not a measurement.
{"formula": "VW3Cr2", "space_group": "P4/mmm", "property": "plasma frequency and Fermi velocity", "method": {"name": "r²SCAN", "program": "The DFT code and BoltzTraP2 26.3.1", "known_error": "In our tests on 28 metals, its plasma frequencies missed the measured ones by 13% in the median and were mostly too high, most of all in the magnets Fe and FeSn, at 1.7 and 2.6 times the measured."}, "notes": ["BoltzTraP2 interpolated the bands from 3795 irreducible k-points. The sums over the Fermi surface are at 300 K, without spin–orbit coupling. The plasma frequency is Drude's, unscreened. All electrons are taken to have one mean free path λ, which isn't calculated. Correlations that make electrons heavier are left out.", "The remaining notes are on the crystal's structure and ground state.", "r²SCAN puts the magnetic metals Cr, Fe and Co too low in energy beside many of their compounds, so one that has been made can seem unstable, most of all where that element is among its competing phases."], "values": {"plasma_frequency_eV": 5.85, "rms_fermi_velocity_1e5_m_per_s": 5.84, "resistivity_times_mean_free_path_1e-16_ohm_m2": 9.35, "lowest_plasma_frequency_eV": 5.67, "highest_plasma_frequency_eV": 5.94, "resistivity_times_mean_free_path_along_best_axis_1e-16_ohm_m2": 9.32, "resistivity_times_mean_free_path_along_worst_axis_1e-16_ohm_m2": 9.41}, "structure": {"cell": {"a": 3.027, "c": 9.11}, "sites": [["V", "1a", 0, 0, 0], ["W", "1d", 0.5, 0.5, 0.5], ["W", "2h", 0.5, 0.5, 0.1707], ["Cr", "2g", 0, 0, 0.3351]], "relaxed_in": "r²SCAN", "starting_structure": "a calculated one from the Alexandria database"}, "ground_state": {"method": "r²SCAN", "program": "dft", "energy_above_hull_meV_per_atom": 119, "magnetic_order": "none"}, "notes_on_the_results": {"notes": ["The plasma frequency is 5.94 eV in the ab plane and 5.67 along c, with a root mean square of 5.85. On their own k-mesh, these sums have 0.53 states per eV and atom at the Fermi level.", "The resistivity times λ is 9.32 × 10⁻¹⁶ Ω m² in the ab plane and 9.41 along c, with a harmonic mean of 9.35."]}, "run_times": {"this_property": ["r²SCAN single point with band energies, 6 runs (6 atoms, 486 k-points): from 10 s (bands at 98 k-points) to 20 s (bands at 320 k-points) on 4 vCPUs (AMD EPYC), summing to 93 s.", "r²SCAN single point with band energies, 4 runs (6 atoms, 486 k-points): from 8 s (bands at 544 k-points) to 20 s (bands at 1,897 k-points) on 16 vCPUs (AMD EPYC), summing to 57 s.", "BoltzTraP2, band interpolation and Boltzmann transport, 4 runs (6 atoms, 6 bands): from 9 s (98 irreducible k-points) to 28 s (1,416 irreducible k-points) on 4 vCPUs (AMD EPYC), summing to 64 s.", "BoltzTraP2, band interpolation and Boltzmann transport (6 atoms, 6 bands, 3,795 irreducible k-points): 1.8 min on 32 vCPUs (AMD EPYC).", "Together these used 82 vCPU-minutes."]}}